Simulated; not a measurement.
{"formula": "Y2B3C2", "space_group": "Cmmm", "property": "core-level shift in X-ray photoemission", "of": {"line": "B 1s", "reference": "ZrB₂, in space group 191"}, "method": {"name": "r²SCAN without spin–orbit coupling, with a core electron lifted to the Fermi level on one atom in a supercell of 63 atoms, and the valence electrons relaxed (ΔSCF). Our own script subtracts the reference crystal's result", "program": "VASP 6.6.1", "known_error": "In our tests on 43 lines of metals it missed the measured shifts by 0.3 eV on average, and Pd's and Pt's in intermetallics were about 0.6 too high."}, "notes": ["The sites of B are numbered as the structure lists them, and a value without a site is the mean over its atoms.", "A positive shift is a higher binding energy than the reference's. The initial-state part is from the level's depth in the ground state, and the screening part is positive where the hole is screened less well than in the reference. Satellites, vibrations and surfaces are left out.", "The level's depth is from the crystal's own cell, and the screening part from two runs of the supercell with the same settings, with the hole and without. There the hole's atom is a species of its own, and the others may have softer PAW files.", "The reference was calculated at its measured structure."], "values": {"binding_energy_from_the_fermi_level_eV": 187.67, "binding_energy_shift_eV": -0.23, "initial_state_part_eV": -0.25, "screening_part_eV": 0.02, "binding_energy_from_the_fermi_level_by_site_eV": {"B1": 187.84, "B2": 187.59}, "binding_energy_shift_by_site_eV": {"B1": -0.06, "B2": -0.31}, "initial_state_part_by_site_eV": {"B1": -0.28, "B2": -0.23}, "screening_part_by_site_eV": {"B1": 0.22, "B2": -0.08}, "counted_from": "the Fermi level", "reference_counted_from": "the Fermi level"}, "structure": {"cell": {"a": 3.395, "b": 13.7, "c": 3.643}, "sites": [["Y", "4i", 0, 0.1361, 0], ["B", "2c", 0.5, 0, 0.5], ["B", "4j", 0, 0.2829, 0.5], ["C", "4j", 0, 0.3953, 0.5]], "relaxed_in": "r²SCAN", "starting_structure": "a measured one from the Crystallography Open Database"}, "ground_state": {"method": "r²SCAN", "program": "our DFT code", "energy_above_hull_meV_per_atom": 3, "magnetic_order": "none"}, "run_times": {"this_property": ["VASP, r²SCAN ground state with its core levels, 2 runs: 29 s (3 atoms, 8,379 k-points) and 1.8 min (7 atoms, 1,050 k-points) on 16 vCPUs (AMD EPYC).", "VASP, r²SCAN ΔSCF core-level binding energy from a ground state and a core-hole run, 3 runs: from 12 min (81 atoms, 48 k-points) to 13 min (63 atoms, 36 k-points) on 16 vCPUs (AMD EPYC), summing to 38 min.", "Together these used 11 vCPU-hours.", "Its runs, timed or not, include those on its reference."]}}